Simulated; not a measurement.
{"formula": "Au2Ga3", "space_group": "P-3m1", "property": "Mössbauer parameters", "of": {"nucleus": "197Au"}, "method": {"name": "r²SCAN", "program": "dft", "known_error": "Those of linear gold(I) were 11 to 38% too small, and those of square-planar gold(III) up to 1.9 mm/s off, most of all where the measured one is near zero."}, "notes": ["Spin–orbit coupling is left out, which can move the gradients at and beside Au. In our tests it moved some heavy elements' by next to nothing, and Bi's in Bi₂Se₃ by over half.", "The line was fitted to shifts from −1.47 to +2.45 mm/s, so one outside that range may be further off."], "values": {"sites": {"Au": {"isomer_shift_mm_per_s": null, "quadrupole_splitting_mm_per_s": 1.37, "Vzz_1e21_V_per_m2": 12.9, "asymmetry": 0, "Vzz_axis": "along c (towards a neighbouring Ga)"}}}, "structure": {"cell": {"a": 4.254, "c": 6.05}, "sites": [["Au", "2d", "1/3", "2/3", 0.2089], ["Ga", "1a", 0, 0, 0], ["Ga", "2d", "1/3", "2/3", 0.6509]], "relaxed_in": "r²SCAN", "starting_structure": "a calculated one from the Alexandria database"}, "ground_state": {"method": "r²SCAN", "program": "dft", "energy_above_hull_meV_per_atom": 90, "magnetic_order": "none"}, "notes_on_the_results": {"notes": ["The parameters are for atoms at rest. Velocities are for the γ ray of 77.3 keV. The splitting has the sign of eQVzz, for the ground level's tabulated quadrupole moment Q of +547 mb (Stone, IAEA, INDC(NDS)-0833, 2021).", "At Au the isomer shift comes out as +4.58 mm/s.", "By Löwdin's projections in the DFT code, Au's d orbitals hold 9.55 electrons, and dxy + dx²−y² − (dxz + dyz)/2 − dz² is −0.02, with z along the axis of Vzz. These counts move charge from anions to cations, so they compare only between sites with like neighbours, and to about 0.03 electron. A positive imbalance makes Vzz more positive, but uneven p orbitals, which aren't counted, often outweigh it.", "The isomer shift is against a source in Pt, from the density at the nucleus by a straight line that is fitted to the measured shifts of 12 sites. It misses those by nearly a fifth of their range, so the shift isn't given as a value."]}, "run_times": {"this_property": ["r²SCAN single point with electric field gradients (5 atoms, 5,082 k-points): 56 s on 4 vCPUs (Intel Xeon).", "r²SCAN single point with electric field gradients on a coarser k-mesh as a check (5 atoms, 2,304 k-points): 23 s on 4 vCPUs (Intel Xeon).", "r²SCAN single point (5 atoms, 1,176 k-points): 16 s on 4 vCPUs (AMD EPYC).", "Together these used 6.3 vCPU-minutes."]}}